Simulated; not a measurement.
{"formula": "BaMn4O8", "space_group": "I4/m", "property": "pair of antisites", "of": {"defect": "Ba and Mn on each other's sites", "charge": 0}, "method": {"name": "r²SCAN+U (U = 1.7 eV on Mn) supercell, relaxed in a fixed cell", "program": "dft", "known_error": "It wasn't checked against measurement; in our tests larger cells changed it by up to 0.52 eV, and may change it by more where the two atoms aren't neighbours or leave their sites."}, "notes": ["The remaining notes are on the crystal's structure and ground state.", "r²SCAN+U can choose the wrong magnetic order, or give one to a crystal that really has none."], "caution": "The crystal's structure or ground state is in some doubt; see the notes after the results.", "values": {"energy_to_exchange_two_nearby_atoms_eV": null}, "structure": {"cell": {"a": 9.622, "c": 3.11}, "sites": [["Ba", "2a", 0, 0, 0], ["Mn", "8h", 0.1516, 0.3361, 0], ["O", "8h", 0.0418, 0.6675, 0], ["O", "8h", 0.3055, 0.6507, 0]], "relaxed_in": "r²SCAN+U (U = 1.7 eV on Mn)", "starting_structure": "a calculated one from the Materials Project"}, "ground_state": {"method": "r²SCAN+U", "program": "dft", "energy_above_hull_meV_per_atom": 56, "magnetic_order": "ferromagnetic"}, "notes_on_the_results": {"notes": ["Its energy isn't settled. The crystal itself has a lower form, into which the defect lets it relax. With both atoms back on their own sites, the supercell of 65 atoms relaxes to 7 meV per atom under the crystal, or 0.43 eV in all. There Ba has moved furthest, by 0.24 Å, and to within 0.1 Å the space group is Cm. In a metal, so small a gain may come from the sampling of k-points. In a supercell of 65 atoms that repeats every 9.6 Å, the calculation gave 4.20 eV for the exchange of Ba–Mn (3.55 Å). The swap is set against the supercell relaxed without it, which lies 0.43 eV under the undistorted crystal. A lone swap's energy in this crystal may be very different, so nothing here counts as a value. A learned potential (PET-OMat) finds the crystal itself ready to distort, as DFT does, so DFT started from the undistorted crystal. Other minima weren't looked for, and one may be lower.", "The remaining notes are on the crystal's structure and ground state.", "The crystal's relaxation began in space group C2/m with 13 atoms in the primitive cell, and ended within 0.03 Å of the higher symmetry of space group I4/m.", "Another structure of this formula, one from the Materials Project in space group P-1, lies 23 meV per atom below the crystal.", "The crystal comes out as a metal with its U, which suits insulators: a U favours moments, and an order of charges or orbitals that would open a gap can be missed."]}, "run_times": {"this_property": ["The learned potential PET-OMat, relaxations of a supercell with an antisite pair (65 atoms, 4 defect positions): 47 s on 16 vCPUs (AMD EPYC).", "r²SCAN+U relaxation in a fixed cell, 5 runs (65 atoms, 3×3×3 k-mesh, spin-polarised): from 5.0 min to 7.8 min (both of those: 24 steps) on 16 vCPUs (AMD EPYC), summing to 31 min.", "r²SCAN+U single point, 8 runs (spin-polarised): from 72 s (65 atoms, 3×3×3 k-mesh) to 7.7 min (65 atoms, 192 k-points) on 16 vCPUs (AMD EPYC), summing to 28 min.", "r²SCAN+U single point (13 atoms, 135 k-points, spin-polarised): 17 s on 4 vCPUs (AMD EPYC).", "Together these used 16 vCPU-hours.", "Its runs, timed or not, include those on the perfect crystal."]}}